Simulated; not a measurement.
{"film": "Cu", "face": "Cu(111)", "precursor": "[CuCl]3", "co_reactants": ["CH3CH(CH3)OH"], "about": "A calculated cycle of thermal atomic layer deposition (ALD), in growth on one face of the film itself, so it says nothing of nucleation on another material. Its values are calculated, and use a measurement only where they say so. The precursor and the process may never have been tried, and volatility wasn't calculated. * marks an adsorbed species, (g) a gas and (s) a solid. Formulas show which atoms are joined, and no multiple bonds.", "caveat": "In rev-vdW-DF2's tests of this slab with Cl, CO and an adatom, a finer k-mesh than the energies' moved an energy of adsorption by up to 0.02 eV (1.4%), a wider cell (where the site was the same) by 0.03 eV (2.2%), and more held layers by 0.04 eV (3.0%), where the percentages are of those energies' mean size.", "series": ["Thermal ALD on Cu(111) with CH3CH(CH3)OH, in which the metal's precursor changes", "Thermal ALD on Cu(111) from [CuCl]3, in which the co-reactant changes", "Thermal ALD from [CuCl]3 and CH3CH(CH3)OH, in which the film or its face changes"], "conditions": "[CuCl]3 at 10 Pa for 2 s, then CH3CH(CH3)OH at 100 Pa for 10 s, each followed by 5 s in vacuum. Single CuCl units are in equilibrium with larger molecules, which are taken to land as such units with no barrier.", "method": {"slab": "The slab was cut from the crystal at rev-vdW-DF2's lattice (a = 3.608 Å), and is 6.2 Å thick, with its lowest 50% of atoms held.", "dft": "Plane-wave PAW DFT in our DFT code. Each adsorbed fragment and each step was calculated alone on a slab about 11 to 14 Å wide. Learned potentials proposed poses and paths, and rev-vdW-DF2 gave the structures and the adsorbates' harmonic vibrations. r²SCAN+rVV10, optB88-vdW and RPBE are single points on those. optB88-vdW is close kin to rev-vdW-DF2, so their agreement shows little. RPBE has no dispersion, and can leave a molecule unbound on those structures, which acts as a false barrier to its landing, so its kinetics means little for bulky precursors.", "network": "The steps were listed by rule: the loss of each ligand, the scissions of small fragments, chosen transfers of H and of ligands, and the ways to volatile products. A step outside that list may be faster. A metal complex or silane that any of our cycles doses is taken only in the pose in which it lands, even where a step makes it on the face. Some have a form that is lower by 0.2 to about 2 eV, so such a step can be far too slow. A larger ligand breaks down only by the one or two routes that a rough search with the learned potential PET-MAD found easiest, and takes H in one order. That choice matters: for one Ru precursor, adding other cycles' carbon fragments cut the growth 7 to 600 times, and the precursor's own deposition thousands of times.", "rates": "Harmonic transition-state theory, on the adsorbates' own modes less a saddle's lowest, with those under 50 cm⁻¹ raised to that, and ideal gases with their full entropy. There's no tunnelling, and equivalent paths count once. Diffusion and a molecule's landing in its adsorbed state are assumed to have no barrier. An atom joins or leaves a solid, with no barrier, as a bare adatom. On a flat face a lone one usually lies well above the solid, so the last ligand may leave more easily at a real step or island. A metal atom can also do so with one of the face's O, as at a kink, and in a further run with one halogen. Either can give etching, which may or may not be real. Where DFT's layers of a compound film's own elements, or of Al or Zn, gather into islands, atoms also pass straight between those and the solids, which can speed etching as well as growth, though a step's values are a lone adatom's. Other atoms first have to leave theirs.", "simulation": "Our own mean-field rate equations, with 15 sites a nm² and nothing fitted to measurements, ran from the clean face for up to 100 cycles. Residues can go on building up for thousands, so even a growth that isn't marked as still changing may later fall, or stop. By-products never return, one with a metal, Si or B but no C or H leaves no faster than its vapour pressure in that functional allows (where it isn't also a reactant, and the calculated solids and 100 Pa of O2 can make it up; RPBE's is often many powers of ten above the others', and can give false etching), and the face keeps its structure. In a cycle, residues stay on top and block the face, and a solid that their chemical potentials favour is only noted. The precursor was also run by itself, on the steps that all its cycles on this face share, and once more with its metal's carbides, nitrides, oxides and phosphides free to grow and one atomic layer of the film within reach. Any carbon of its own can also become graphite, with no barrier, in a third such run, and in no other. In those three its own O, and its N except on a nitride, are crowded as its other fragments are. No other solid has a surface of its own, so the model can miss the growth of an oxide that ends a real window. The cycles ended sooner only where they repeated exactly, or were very slow to integrate. Any others are marked as still changing if their deposit varied by over 5% plus 0.005 atoms a nm² in the last 30, unless they swing. A swing's mean can depend on the time steps. Bare foreign adatoms that are under 1e-20 a site name no solid, unless the face also holds islands of them, or bare carbon chains.", "crowding": "A fragment's binding weakens as in DFT's layers of it, or of one with the same two or more atoms other than H, and steeply beyond the densest, which a small cell can make too sharp for a large ligand. Any other, and NH3, is raised by the layer's spreading pressure times its van der Waals footprint, and if it's volatile by at most its binding. Any attraction in DFT's layers is left out, unless single atoms gather into islands. A gas with a calculated vapour pressure counts as volatile above 1e-4 Pa, a sharp switch that can itself start or stop the growth. Only this cycle's own layers lend their curves, so another cycle on this face may crowd the same fragment differently. A molecule that may lie on top of the layer takes almost no room, so one that evaporates slowly can pile up past a layer. A metal complex's saddle is raised as its reactants are, and any other by the mean of its two sides. There are no hydrogen bonds between unlike species, so NH3 and H2O are hindered too much. In 5678 of our rev-vdW-DF2 calculations of a fragment or a saddle in a layer of another, made after this rule was chosen, the mean rise was 0.52 eV, and 0.80 eV by this rule, whose mean error was 0.50 eV (77% of the rises' mean size). 40% of those layers were of O, CO, Cl or F, and 75% on pure metals. A full layer can jam, since a step's products need their whole size in it, which can give a false lack of growth. Growth can be very sensitive to those sizes: making one residue 7% smaller cut one cycle's a hundredfold, and giving fragments that differ only in H their own sizes, in place of one, moved some onsets by over 200 K, in several functionals alike. The model also assumes that H crowds only H, that bare metal atoms crowd only each other, that a co-reactant's own O, N, halogen, Si, B, Al or Zn species crowd only each other (but for O beside a halide or oxide precursor), and that all the rest crowd each other. In DFT's layers those groups do crowd each other. The assumption stands in for a real layer's defects and for reactions on top of it, so the groups' amounts can add up to more than a real face holds. One further run has a single group. Where a layer was calculated in two cells, and its lone fragment binds more strongly in the wider one than in the narrower, that gain is left out, as is any smaller repulsion."}, "checks_against_measurements": ["This model missed our pass mark against published processes (70% of each outcome right, and temperatures within 50 K, better than guessing their median and 75% in order). So did an earlier version, whose cases guided its changes. It ran at its own doses, on flat faces, and is fitted to no case, but wasn't built blind to any. Growth counted, self-limited or not, at any temperature that the paper tried, unless one foreign solid stayed favoured. The figures are rev-vdW-DF2's. Its new cases are too few for a pass. Of 6 processes that grew the metal, it grew it in 3, but all of those are just old cases with one more dose. In 6 that grew an oxide or a nitride, it grew no metal, but nothing else either. For 7 precursors, its temperatures of decomposition were a mean 219 K from the published ones (42% of the absolute temperature; +162 K with its sign), or 120 K (23%; +40 K) if their carbon can become graphite, against 85 K for guessing their median. Many of the published ones are only upper bounds, and one is disputed. On the old cases, which are no test of the changes, it grew the metal in 19 of the 24 that did (RPBE in 4, and rev-vdW-DF2 in 2 if every adsorbate crowds every other), and wrongly in 3 of the 11 that didn't. It was off by 78 K (16%; +58 K) in 18 lowest reported temperatures of growth, against 47 K for guessing, and by 267 K (50%; +255 K) in 8 of decomposition, or 126 K (24%; +37 K) with graphite, against 86 K. Temperatures outside 50 to 650 °C count as those ends, and without graphite 9 of the 15 precursors didn't decompose below 650 °C. Most of the processes that grew the metal burn the ligands of Ru, Rh or Ir, and none confirms the model's growth from a chloride, or of a silicide or an aluminide.", "The model also missed our pass mark on published processes for Co, Cu, Ni, Pt, W and four nitrides, with no silicide or aluminide among them. They were listed beforehand, but the model was then changed after runs on closely related cycles, and a few weren't calculated. In rev-vdW-DF2 it grew the metal in 13 of 15 that did (7 if every adsorbate crowds every other, and 4 in RPBE), though two of those were only a Cu precursor's own decomposition. The count stayed at 13 until more of nitrogen's steps were added, which made it 14, but that came after these results had been seen, so the gain is no test. It grew the metal in just 2 of 12 more that had been set aside as poorer tests. It grew a conducting nitride in 2 of 10 that did, and only from 450 °C. Of 28 that gave an oxide, another nitride or nothing, it wrongly grew the conductor in 11 (4 with that crowding), and nothing in 14. With O₂ or O₃ as the only co-reactant, all 12 processes of Co, Cu, Ni and W really gave oxides, but it gave the metal in 7. It was off by a mean 122 K (23% of the absolute temperature; +89 K with its sign) in 11 lowest reported temperatures of growth, most of all on the nitrides, against 79 K for guessing their median. In 11 temperatures of decomposition, many only bounds and none on Cu or Ni, it was off by 264 K (51%; +264 K), or 135 K (26%; +84 K) with graphite, against 66 K. Those figures count as 650 °C the 2 that didn't grow below that, and the 7 that didn't decompose (1 with graphite).", "Against the tabulated enthalpies of 26 whole reactions of 12 precursors (halides, carbonyls and RuO₄), for each molecule of precursor, the mean absolute error was 1.57 eV (47% of the mean size) in rev-vdW-DF2, 1.59 (47%) in r²SCAN+rVV10, 1.94 (57%) in optB88-vdW and 1.76 (52%) in RPBE. Every one was too far uphill in every method, so the methods' spread doesn't show this error. VASP repeated three of them in all but RPBE, and was a further 0.05 to 0.36 eV uphill (2% to 13% of the error). In rev-vdW-DF2, 93 differences between them of over 0.3 eV (5.1 on average) were 15% off, and 95% had the right sign. So rev-vdW-DF2 missed our pass mark (0.5 eV and 15%). For 3 that burn two precursors' ligands, the mean absolute error was 5.53 eV (8.9% of the mean size) in rev-vdW-DF2, 4.46 (7.1%) in r²SCAN+rVV10, 5.67 (9.1%) in optB88-vdW and 4.88 (7.8%) in RPBE. So rev-vdW-DF2 missed our pass mark (the same).", "Against 15 barriers of small molecules on Ru, Rh, Ir and NiAl, derived from measurements (three are those of functionals that match molecular beams, one of them RPBE), the mean absolute error was 0.41 eV (46% of the mean size) in rev-vdW-DF2, 0.50 (55%) in r²SCAN+rVV10, 0.35 (39%) in optB88-vdW and 0.16 (18%) in RPBE. On average rev-vdW-DF2 put the 7 from the gas 0.56 eV (77%) too low, the 5 splittings on the surface 0.29 eV (31%) too low and the 3 recombinations 0.28 eV (22%) too high. In rev-vdW-DF2, 29 differences between them of over 0.2 eV (0.87 on average) were 58% off, and 86% had the right sign. So rev-vdW-DF2 missed our pass mark (0.2 eV and 25%, with differences under 50% off and 85% right in sign). RPBE met it. Trends between faces are barely tested. No measured case had a halogen, a precursor or a large ligand, or was on Mo or a silicide.", "Against 9 binding energies of H, O and small molecules on Ru, Rh and Ir, derived from measurements, the mean absolute error was 0.33 eV (29% of the mean size) in rev-vdW-DF2, 0.49 (43%) in r²SCAN+rVV10, 0.33 (29%) in optB88-vdW and 0.29 (25%) in RPBE. In rev-vdW-DF2, all of them were too strong. RPBE's error is mostly that of NH₃ and two alkanes, which it binds too weakly or not at all. In rev-vdW-DF2, 7 differences between them of over 0.2 eV (0.61 on average) were 25% off, and 100% had the right sign. So rev-vdW-DF2 missed our pass mark (0.2 eV and 25%, with differences under 50% off and 85% right in sign). Trends between faces are barely tested. No measured case had a halogen, a precursor or a large ligand, or was on Mo or a compound."], "this_network": {"fragments": 61, "steps": {"with a saddle": 89, "with an estimated top": 2, "dropped, since a fragment of theirs falls apart by itself": 1}, "layers": 11}, "how_steps_are_given": "Each functional's list is the reaction energy and the barrier (electronic, in eV), and log10 of the rate constant per second at 200, 300 and 400 °C. All are for the bare face, and count from reactants that lie apart, so crowding changes them. A rate is the constant times each reactant's coverage, and a landing's is for one site at its dose's pressure. The bonds and the prefactor are rev-vdW-DF2's, and the prefactor goes with the electronic barrier at 300 °C. The lists of fastest steps rank only scissions, chosen transfers and desorption, and not additions or most other reverse steps, which may be faster.", "cycle": {"simulation": "rev-vdW-DF2's at 400 °C", "outcome": "no growth of Cu", "route": "A closed route for one unit of film, which doesn't run at any useful rate. It's pieced together from the commonest steps in any of that simulation's cycles, with a preference for taking up a co-reactant and for ordinary by-products.", "net": {"reaction": "1/3 [CuCl]3(g) + 1/2 CH3CH(CH3)OH(g) → Cu(s) + 1/2 CH3C(CH3)O(g) + HCl(g)", "electronic energy, and free energy at 200, 300 and 400 °C with each gas at 1 bar, in eV": {"rev-vdW-DF2": [0.13, -0.4, -0.49, -0.58], "r²SCAN+rVV10": [0.09, -0.44, -0.53, -0.62], "optB88-vdW": [0.17, -0.36, -0.45, -0.54], "RPBE": [0.29, -0.24, -0.33, -0.42]}, "agreement": "The functionals agree on the sign at 300 °C, where they differ by up to 0.20 eV, or 44% of its mean size.", "by_other_methods": {"about": "Enthalpy at 298 K, partly from measurement. The gases and the solid's free atoms are in each method, in Gaussians, with rev-vdW-DF2's vibrations. The atoms condense by their elements' measured enthalpies of sublimation (CRC Handbook, 2000), and a compound forms from its elements in rev-vdW-DF2. It has no spin–orbit coupling, whose lowering of a heavy atom would put deposition further downhill. No rate or simulation uses it. Against the tabulated enthalpies of 12 reductions of gaseous halides and oxides by H₂, the mean absolute error was 0.46 eV (20% of the mean size) in ωB97M-V, 0.55 (23%) in ωB97M(2) and 0.35 (15%) in CCSD(T). So ωB97M-V missed our pass mark (0.5 eV and 15%). On the 26 reactions by which the slabs' methods were checked, the mean absolute error was 0.72 eV (21% of the mean size) in ωB97M-V, 0.85 (25%) in ωB97M(2) and 0.32 (9.4%) in CCSD(T). On the 3 that burn ligands, the mean absolute error was 1.68 eV (2.7% of the mean size) in ωB97M-V, 1.68 (2.7%) in ωB97M(2) and 0.32 (2.1%) in CCSD(T) (on the 1 that gave a value). No scored case had Rh or Ir.", "enthalpy_at_25_°C_eV": {"CCSD(T)": 0.41, "ωB97M-V": 0.25, "ωB97M(2)": 0.42}}}, "doses": [{"dose": "[CuCl]3", "sum": "1/3 [CuCl]3(g) → Cu(s) + Cl*", "steps": [{"step": "[CuCl]3(g) → 3 CuCl*", "times": "1/3", "rev-vdW-DF2": [-1.77, 0.0, 2.9, 3.3, 3.4], "r²SCAN+rVV10": [-2.42, 0.0, 2.6, 3.0, 3.3], "optB88-vdW": [-1.87, 0.0, 2.8, 3.2, 3.4], "RPBE": [-0.22, 0.0, 2.0, 2.0, 2.0]}, {"step": "CuCl* → Cu* + Cl*", "rev-vdW-DF2": [0.05, 0.18, 10.5, 10.8, 11.1], "r²SCAN+rVV10": [0.04, 0.18, 10.4, 10.8, 11.0], "optB88-vdW": [0.07, 0.19, 10.4, 10.8, 11.0], "RPBE": [0.14, 0.25, 9.7, 10.2, 10.5], "bonds_at_the_saddle": "Cu–Cl 3.08 Å", "log10_prefactor": 12.4}, {"step": "Cu* → Cu(s)", "reaction_energy_eV": {"rev-vdW-DF2": -0.81, "r²SCAN+rVV10": -0.97, "optB88-vdW": -0.76, "RPBE": -0.7}}]}, {"dose": "CH3CH(CH3)OH", "sum": "1/2 CH3CH(CH3)OH(g) + Cl* → 1/2 CH3C(CH3)O(g) + HCl(g)", "steps": [{"step": "CH3CH(CH3)OH(g) → CH3CH(CH3)OH*", "times": "1/2", "rev-vdW-DF2": [-0.54, 0.0, 5.0, 5.0, 4.9], "r²SCAN+rVV10": [-0.72, 0.0, 5.0, 5.0, 4.9], "optB88-vdW": [-0.62, 0.0, 5.0, 5.0, 4.9], "RPBE": [0.18, 0.18, -0.6, -0.1, 0.3]}, {"step": "CH3CH(CH3)OH* → CH3CH(CH3)O* + H*", "times": "1/2", "rev-vdW-DF2": [-0.13, 1.09, 3.1, 4.8, 6.0], "r²SCAN+rVV10": [-0.41, 1.03, 3.8, 5.4, 6.5], "optB88-vdW": [-0.12, 1.13, 2.7, 4.5, 5.7], "RPBE": [0.24, 1.33, 0.6, 2.7, 4.3], "bonds_at_the_saddle": "O–H 1.40 Å", "log10_prefactor": 14.4}, {"step": "CH3CH(CH3)O* → CH3C(CH3)O* + H*", "times": "1/2", "rev-vdW-DF2": [0.55, 1.13, 3.2, 5.1, 6.3], "r²SCAN+rVV10": [0.63, 1.18, 2.7, 4.6, 6.0], "optB88-vdW": [0.6, 1.18, 2.7, 4.6, 6.0], "RPBE": [0.22, 1.15, 3.0, 4.9, 6.2], "bonds_at_the_saddle": "C–H 1.72 Å", "log10_prefactor": 15.0}, {"step": "CH3C(CH3)O* → CH3C(CH3)O(g)", "times": "1/2", "rev-vdW-DF2": [0.45, 0.45, 12.1, 12.8, 13.1], "r²SCAN+rVV10": [0.64, 0.64, 10.0, 11.0, 11.7], "optB88-vdW": [0.52, 0.52, 11.4, 12.1, 12.7], "RPBE": [-0.22, 0.0, 13.0, 13.1, 13.1], "log10_prefactor": 16.7}, {"step": "Cl* + H* → HCl*", "rev-vdW-DF2": [1.12, 1.33, 0.5, 2.9, 4.6], "r²SCAN+rVV10": [1.51, 1.6, -2.3, 0.6, 2.6], "optB88-vdW": [1.08, 1.33, 0.6, 3.0, 4.6], "RPBE": [0.76, 1.2, 2.0, 4.1, 5.7], "bonds_at_the_saddle": "Cl–H 1.61 Å", "log10_prefactor": 14.7}, {"step": "HCl* → HCl(g)", "rev-vdW-DF2": [0.19, 0.19, 11.7, 11.9, 12.0], "r²SCAN+rVV10": [0.25, 0.25, 11.0, 11.4, 11.6], "optB88-vdW": [0.22, 0.22, 11.3, 11.6, 11.8], "RPBE": [-0.05, 0.0, 13.0, 13.1, 13.1], "log10_prefactor": 13.5}]}]}, "competing_reactions": {"fastest_steps_of_each_reactant_and_ligand": {"CuCl*": [{"step": "CuCl* → Cu* + Cl*", "values": "as above"}, {"step": "CuCl* + H* → Cu* + HCl*", "note": "Its top isn't a converged saddle, but is held where a learned potential's was.", "rev-vdW-DF2": [1.18, 1.18, 1.7, 4.0, 5.6], "r²SCAN+rVV10": [1.54, 1.54, -1.8, 1.1, 3.2], "optB88-vdW": [1.15, 1.16, 2.0, 4.2, 5.8], "RPBE": [0.9, 1.0, 3.7, 5.6, 7.0], "log10_prefactor": 14.4}, {"step": "CuCl* → CuCl(g)", "rev-vdW-DF2": [2.44, 2.44, -9.7, -5.3, -2.2], "r²SCAN+rVV10": [2.93, 2.93, -14.9, -9.6, -5.9], "optB88-vdW": [2.47, 2.47, -9.9, -5.5, -2.4], "RPBE": [1.69, 1.69, -1.7, 1.3, 3.4], "log10_prefactor": 16.2}], "CH3CH(CH3)OH*": [{"step": "CH3CH(CH3)OH* → CH3CH(CH3)OH(g)", "rev-vdW-DF2": [0.54, 0.54, 11.0, 11.8, 12.4], "r²SCAN+rVV10": [0.72, 0.72, 9.0, 10.2, 11.0], "optB88-vdW": [0.62, 0.62, 10.1, 11.1, 11.8], "RPBE": [-0.18, 0.0, 13.0, 13.1, 13.1], "log10_prefactor": 16.6}, {"step": "CH3CH(CH3)OH* → CH3CH(CH3)O* + H*", "values": "as above"}, {"step": "CH3CH(CH3)OH* → CH3C(CH3)OH* + H*", "rev-vdW-DF2": [0.96, 1.33, 0.4, 2.6, 4.1], "r²SCAN+rVV10": [0.82, 1.33, 0.4, 2.6, 4.1], "optB88-vdW": [1.02, 1.39, -0.2, 2.1, 3.7], "RPBE": [1.34, 1.42, -0.5, 1.7, 3.3], "bonds_at_the_saddle": "C–H 2.60 Å", "log10_prefactor": 14.3}]}, "the_precursor_alone": {"about": "One dose and purge of the precursor on the clean face at 400 °C, in rev-vdW-DF2's simulation.", "gases_given_off_less_taken_up_per_nm2": {"[CuCl]3(g)": -1.6, "[CuCl]4(g)": -0.59, "CuCl(g)": -0.21}, "left_on_each_nm2": {"Cl*": 7.4}, "one_of_its_routes": "[CuCl]3(g) → 3 Cu(s) + 3 Cl*", "steps": [{"step": "[CuCl]3(g) → 3 CuCl*", "values": "as above"}, {"step": "CuCl* → Cu* + Cl*", "times": "3", "values": "as above"}, {"step": "Cu* → Cu(s)", "times": "3", "values": "as above"}]}, "by_thermodynamics": {"about": "Each reactant's most favourable overall reaction by itself or with the film, whatever its rate, among the calculated solids and this network's gases, by rev-vdW-DF2's free energy at 300 °C.", "[CuCl]3": {"reaction": "[CuCl]4(g) → 4 CuCl(s)", "electronic energy, and free energy at 200, 300 and 400 °C with each gas at 1 bar, in eV": {"rev-vdW-DF2": [-1.08, -0.29, -0.14, 0.01], "r²SCAN+rVV10": [-1.72, -0.92, -0.77, -0.62], "optB88-vdW": [-1.43, -0.63, -0.48, -0.33], "RPBE": [1.23, 2.03, 2.17, 2.32]}, "agreement": "The functionals disagree on the sign at 300 °C, where they differ by up to 2.94 eV, or 330% of its mean size."}, "CH3CH(CH3)OH": {"reaction": "CH3CH(CH3)OH(g) → 1/2 C(s) + 1/2 CO2(g) + 2 CH4(g)", "electronic energy, and free energy at 200, 300 and 400 °C with each gas at 1 bar, in eV": {"rev-vdW-DF2": [-0.65, -1.7, -1.89, -2.07], "r²SCAN+rVV10": [-0.63, -1.68, -1.87, -2.05], "optB88-vdW": [-0.7, -1.75, -1.94, -2.12], "RPBE": [-0.94, -1.99, -2.18, -2.36]}, "agreement": "The functionals agree on the sign at 300 °C, where they differ by up to 0.31 eV, or 16% of its mean size."}}, "decomposition_in_the_gas": {"method": "Single points in Gaussian bases in our DFT code, on PBE0-D3(BJ) structures, for the single steps that a search with the learned potential OrbMol-v2 found likeliest. Saddles have transition-state theory's rates, and bonds that break without one a ceiling, from rejoining at every collision. The rates are for 10 Pa of the vapour in 100 Pa of N2, and are forward ones alone, so less is lost where the products rejoin. Surfaces, chains and routes of several steps aren't counted, and can be far faster. Against 5 measured rates of silanes' and aluminium alkyls' eliminations at high pressure, the rates were off by a mean factor of 18.1 in ωB97M-V, 19.8 in PBE0-D3(BJ) and 86.0 in r²SCAN-D4. As free-energy barriers, in ωB97M-V, 8 differences between them of over 0.2 eV (0.68 on average) were 29% off, and 100% had the right sign. So ωB97M-V missed our pass mark (tenfold, with differences under 50% off and 85% right in sign). No transition metal's rate was checked, nor the slowing at low pressure. These rates aren't in the simulation.", "[CuCl]3": {"fastest_at_400_°C": "CuCl → Cu + Cl", "doubts": ["These are the rates of the route through single CuCl alone, and neither the vapour's rate nor a ceiling on it: at 300 °C it's mostly oligomers, which may decompose far faster by themselves."], "log10 of the calculated channels' forward rate per second at 200, 300 and 400 °C": {"ωB97M-V": [-45.8, -35.2, -27.9], "PBE0-D3(BJ)": [-34.2, -27.0], "r²SCAN-D4": [-48.6, -37.5, -29.8], "ωB97M(2)": [-47.5, -36.6, -29.0]}, "notes_on_the_results": {"doubts": ["The splitting of Cu2Cl2 or Cu3Cl3 or Cu4Cl4 isn't counted as decomposition. In ωB97M-V, under 0.1% of the formula units in 10 Pa are single CuCl at 100 °C, and under 0.1% at 400 °C. The total lacks their reactions with each other, and the oligomers' own channels."]}}, "CH3CH(CH3)OH": {"fastest_at_400_°C": "CH3CH(CH3)OH → CH3CHCH2 + H2O", "log10 of the calculated channels' forward rate per second at 200, 300 and 400 °C": {"ωB97M-V": [-16.1, -10.9, -7.3], "PBE0-D3(BJ)": [-15.7, -10.5, -6.9], "r²SCAN-D4": [-14.0, -9.2, -5.6], "ωB97M(2)": [-16.6, -11.3, -7.6], "CCSD(T)": [-16.9, -11.6, -7.8]}}}}, "simulated_growth": {"about": "Simulated every 25 °C. Growth is the metal's atoms a nm² in the last cycle, and counts from 0.15. It's unlimited, as in chemical vapour deposition, if it's over 30 or if a dose of the precursor by itself still deposits over a quarter as much after 200 to 1,900 s of it, on the shared steps, which lack any traps or routes that this cycle's add. That deposit may then still be changing, by tenfold or more. What one reactant deposits otherwise is named at about that share, and etching is a net loss of the metal. Such rates assume an endless supply of gas. Self-limited growth needn't be saturated, since the cycle may clear the residues that stop a reactant by itself. A window is where growth is self-limited, the metal's share of the deposit is within 9 at.% of the film's, the precursor doesn't go on depositing with its residues, and no foreign solid is named. One is named only if it's favoured at the end of every dose (in unlimited growth, of the precursor's), among the elements and the incomplete set of compounds, nearly all binary, that were calculated. The face also has to hold over one atom a nm² of each of its foreign elements, even if only in whole ligands, so a solid may be favoured within a window too. Of several, the one that gains most for each of its atoms is named, though another may be more stable. Wherever growth passed those tests as self-limited, up to five cycles were also run with the precursor's dose 100 times as long, and likewise with that of any co-reactant with Al or Zn. The precursor's part of a deposit is its metal, and that co-reactant's is all the rest. Unless that part was then under 4.5 atoms a nm², or under 7.5 times the usual growth, whole runs followed with the dose 10 and 100 times as long, and one that swings gives its mean. A rise from one length to the next is steep if each usual dose's length adds over 0.15 atoms a nm², and over a quarter of the usual growth. Growth doesn't count as self-limited where that part passes 45 atoms a nm² (80 for the precursor on a metal, with a co-reactant of Si or B, or with one of Al or Zn where the precursor alone deposits under 0.15) with or after a steep rise, even if it then levels off. Where the hundredfold dose gave under 45, but over 13.5 and over 22.5 times the usual growth, a dose 1,000 times as long was run too, which counts only if its own rise is steep. All those runs start from the clean face, which a longer dose can poison sooner, so a rise can be missed. The amounts are given up to 400 °C, and not for the further runs. All four functionals put every checked deposition from a halide, a carbonyl or RuO4 too far uphill, by about half of its enthalpy's mean size, so a lack of growth, or etching, may be false even where they agree.", "doubt": "For this halide the functionals may err downhill. rev-vdW-DF2's enthalpy of 1/4 [CuCl]4(g) → Cu(s) + 1/2 Cl2(g) at 25 °C is 0.72 eV, 28% under ωB97M-V's 1.00 (which uses the metal's measured sublimation), and optB88-vdW's is near it. So their growth, above all by the precursor alone, may be false or begin too cold. In rev-vdW-DF2 CuCl's dose is over 10,000 times its vapour pressure at 50 °C, so it would probably just condense there. The model doesn't let it, so any growth there may be false. Growth counts as self-limited at 550 °C in rev-vdW-DF2; 525 to 600 °C in optB88-vdW, though it's unlimited at a lower temperature. Only thresholds tell the two apart, so it may still rise in step with the dose.", "rev-vdW-DF2": {"outcomes": {"50 to 475 °C": "no growth of Cu", "500 to 525 °C": "unlimited growth", "550 °C": "self-limited growth", "575 °C": "growth; the deposit rises steeply with a longer dose of [CuCl]3, to several layers", "600 to 650 °C": "unlimited growth"}, "°C": [100, 150, 200, 250, 300, 350, 400], "Cu in a cycle": [0, 0, 0, 0, 0, 0, 0.0056], "Cu from the precursor alone": [0, 0, 0, 0, 0, 0, 0.013], "at_400_°C_where_the_cycles_give_no_growth": {"left_on_each_nm2": {"Cl*": 7.6}, "most_limiting_step": "2 Cl* → Cl2(g), in the dose and purge of [CuCl]3. Its barrier on the bare face is 3.93 eV. Made ten times faster both ways, it raises the growth a few cycles later from 0.0056 to 0.032, the most of 3 tried that pile up no residue. Over the last 20 of 200 more cycles the mean growth is 0.032 with that haste, and 0.0056 without."}}, "r²SCAN+rVV10": {"outcomes": {"50 to 500 °C": "no growth of Cu", "525 to 650 °C": "unlimited growth"}, "°C": [100, 150, 200, 250, 300, 350, 400], "Cu in a cycle": [0, 0, 0, 0, 0, 0, 0], "Cu from the precursor alone": [0, 0, 0, 0, 0, 0, 0], "at_400_°C_where_the_cycles_give_no_growth": {"left_on_each_nm2": {"Cl*": 7.8}, "most_limiting_step": "The face is still slowly filling with Cl, of which the doses remove less than they bring."}}, "optB88-vdW": {"outcomes": {"50 to 475 °C": "no growth of Cu", "500 °C": "unlimited growth", "525 to 600 °C": "self-limited growth", "625 to 650 °C": "unlimited growth"}, "°C": [100, 150, 200, 250, 300, 350, 400], "Cu in a cycle": [0, 0, 0, 0, 0, 0, 0], "Cu from the precursor alone": [0, 0, 0, 0, 0, 0, 0], "at_400_°C_where_the_cycles_give_no_growth": {"left_on_each_nm2": {"Cl*": 7.6}, "most_limiting_step": "2 Cl* → Cl2(g), in the dose and purge of [CuCl]3. Its barrier on the bare face is 3.95 eV. Made ten times faster both ways, it raises the growth a few cycles later from 0.0017 to 0.013, the most of 4 tried that pile up no residue. Over the last 20 of 200 more cycles the mean growth is 0.013 with that haste, and 0.0017 without."}}, "RPBE": {"outcomes": {"50 to 650 °C": "no growth of Cu"}, "°C": [100, 150, 200, 250, 300, 350, 400], "Cu in a cycle": [0, 0, 0, 0, 0, 0, 0], "Cu from the precursor alone": [0, 0, 0, -0.013, 0, 0, 0], "at_400_°C_where_the_cycles_give_no_growth": {"left_on_each_nm2": {}, "most_limiting_step": "Cl* → Cl(g), in the dose and purge of [CuCl]3. Its barrier on the bare face is 2.82 eV. Made ten times faster both ways, it raises the growth a few cycles later from 8e-06 to 5.3e-05, the most of 10 tried that pile up no residue. Over the last 20 of 200 more cycles the mean growth is 5.3e-05 with that haste, and 8e-06 without."}}, "rev-vdW-DF2, if every adsorbate crowds every other": {"50 to 475 °C": "no growth of Cu", "500 to 650 °C": "unlimited growth"}, "rev-vdW-DF2, if a metal atom can join or leave the film with one halogen, as at a kink": {"50 to 475 °C": "no growth of Cu", "500 to 525 °C": "unlimited growth", "550 °C": "self-limited growth", "575 °C": "growth; the deposit rises steeply with a longer dose of [CuCl]3, to several layers", "600 to 650 °C": "unlimited growth"}}, "one_simulated_cycle": {"about": "Cycle 7 of rev-vdW-DF2's simulation at 400 °C, on each nm². Only the largest amounts are given.", "doses": [{"dose": "[CuCl]3", "gases_given_off_less_taken_up": {"CuCl(g)": -0.094}, "left_after_its_purge": {"Cl*": 7.7}}, {"dose": "CH3CH(CH3)OH", "gases_given_off_less_taken_up": {"CuCl(g)": 0.09}, "left_after_its_purge": {"Cl*": 7.6}}]}, "simulated_window_up_to_400_°C": {"rev-vdW-DF2": "none", "r²SCAN+rVV10": "none", "optB88-vdW": "none", "RPBE": "none", "agreement": "No functional has one.", "rev-vdW-DF2, if every adsorbate crowds every other": "none", "rev-vdW-DF2, if a metal atom can join or leave the film with one halogen, as at a kink": "none"}}